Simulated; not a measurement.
{"formula": "Y2O3", "space_group": "Ia-3", "property": "a dopant's or impurity's charge states, levels and formation energy", "of": {"defect": "interstitial Ag"}, "series": ["Guests between the atoms in Y2O3 (Ia-3)", "Ag between the atoms in different crystals"], "results": {"r²SCAN": {"method": {"name": "r²SCAN supercell at one k-point, searched from several starting structures in PBEsol, corrected for its size, and set against HSE06's band edges, with the energies of the states that are stable or nearly so from a larger supercell of 160 atoms", "program": "VASP 6.6.1 for the supercells and the alignment of the band edges, and our DFT code for the host's permittivities, gap in HSE06 and competing phases, with our own scripts for the search, the relaxations and the size correction", "known_error": "As it's run here, against 10 measured levels of interstitials (all in Si or Ge), this method was 0.08 eV off on average, or 7% of the gap (18% at worst), where guessing mid-gap is 27% off. Any that it didn't find in the gap (2) count as at its edge. That passed our mark. As it's run here, against 33 measured levels of 4d and 5d metals on a site (21 in Si or Ge), this method was 0.18 eV off on average, or 14% of the gap (35% at worst), and mostly too high, where guessing mid-gap is 26% off. Any that it didn't find in the gap (5) count as at its edge. That passed our mark. The tests of the method as it's run here weren't blind: the calculation, and our rules for which values count, were refined after results on those cases had been seen, though nothing was fitted to them. Formation energies were checked only for 8 interstitial 3d metals in Si, and were 0.43 eV (16%) from measured ones on average, and mostly too low.", "formation_energies": "They are VASP's, all lowered by 0.05 eV, which is our DFT code's difference from it on single points at a charge of +1, each with its own elements. That is because VASP's PAW files here are lighter."}, "values": {"host_band_gap_in_HSE06_eV": 5.65, "stable_charges": [3, 2, 1, -1], "further_charges_may_be_stable": true, "transition_levels": [{"charges": "+3/+2", "above_valence_band_eV": 0.62, "below_conduction_band_eV": 5.04}, {"charges": "+2/+1", "above_valence_band_eV": 1.03, "below_conduction_band_eV": 4.62}, {"charges": "+1/-1", "above_valence_band_eV": 4.32, "below_conduction_band_eV": 1.33}], "formation_energy_with_fermi_level_at_valence_band_top_eV": {"+3": -1.02, "+2": -0.4, "+1": 0.64, "-1": 9.28}, "formation_energy_with_fermi_level_in_mid_gap_eV": 3.46, "growth_for_these_energies": {"favours_the_defect": "most", "chemical_potentials_from_elements_at_0_K_eV": {"Ag": 0.0}, "in_equilibrium_with": ["elemental Ag"]}, "unpaired_electrons": {"+3": 2, "+2": 1, "+1": 0, "-1": 0}}, "bader_charges": {"method": "Bader's partition of r²SCAN's density in our DFT code, on VASP's structures and spins, in units of e. They are usually much smaller than formal charges.", "by_the_cell's_charge": {"+3": {"guest": 0.88, "nearest_neighbours": [{"element": "O", "count": 6, "mean_charge": -1.29, "in_the_perfect_crystal": -1.47}]}, "+2": {"guest": 0.7, "nearest_neighbours": [{"element": "O", "count": 6, "mean_charge": -1.36, "in_the_perfect_crystal": -1.47}]}, "+1": {"guest": 0.45, "nearest_neighbours": [{"element": "Y", "count": 6, "mean_charge": 2.18, "in_the_perfect_crystal": 2.21}, {"element": "O", "count": 6, "mean_charge": -1.42, "in_the_perfect_crystal": -1.47}]}, "−1": {"guest": -0.56, "nearest_neighbours": [{"element": "Y", "count": 2, "mean_charge": 2.07, "in_the_perfect_crystal": 2.21}, {"element": "O", "count": 2, "mean_charge": -1.42, "in_the_perfect_crystal": -1.47}]}, "−2": {"guest": -0.57, "nearest_neighbours": [{"element": "Y", "count": 2, "mean_charge": 1.86, "in_the_perfect_crystal": 2.21}, {"element": "O", "count": 2, "mean_charge": -1.43, "in_the_perfect_crystal": -1.47}]}}}, "second_code": {"method": "Our DFT code repeated the stable states in r²SCAN as single points on VASP's structures and spins, with its own PAW files and its own energies of the elements. It then searched each for a lower electronic state, with the spin free and the atoms held. The structures, the band edges, any change in a larger supercell and any hydrogen-like estimate are taken from the first calculation, so those aren't checked.", "levels_above_valence_band": {"(+3/+2)": {"VASP_eV": 0.62, "dft_eV": 0.63, "difference_as_percent_of_the_gap": 0.3}, "(+2/+1)": {"VASP_eV": 1.03, "dft_eV": 1.04, "difference_as_percent_of_the_gap": 0.2}, "(+1/−1)": {"VASP_eV": 4.32, "dft_eV": 4.32, "difference_as_percent_of_the_gap": 0.0}}, "formation_energy_from_the_elements_in_mid_gap": {"VASP_eV": 3.51, "dft_eV": 3.46, "difference_as_percent": -1.5}, "search_by_charge": {"+3": "It found no state more than 0.05 eV lower.", "+2": "It found no state more than 0.05 eV lower.", "+1": "It found no state more than 0.05 eV lower.", "−1": "It found no state more than 0.05 eV lower.", "−2": "It found no state more than 0.05 eV lower."}}, "g0w0": {"method": "Our DFT code ran G₀W₀ from r²SCAN, without spin–orbit coupling, on the host's own cell, with a k-mesh of 2×2×2, and on the defect's closed shells, with the supercell's 80 sites and one k-point. A closed shell's quasiparticle gives the level with the atoms held, and our own code corrects that for the cell's size, taking its charge as a point. VASP's energy of the relaxation that follows is added where an electron leaves, and subtracted where one arrives. A level that takes several electrons at once is the mean of its steps. These levels weren't converged in the cell's size or checked against measurements, and a d or f level can depend strongly on the functional from which G₀W₀ starts.", "host's_gap_eV": 6.19, "levels": {"(+2/+1)": {"r²SCAN's_level_as_percent_of_HSE06's_gap": 18, "G₀W₀'s_level_above_its_valence_band_eV": 0.85, "as_percent_of_its_gap": 14, "steps": [{"from_charge": 1, "to_charge": 2, "G₀W₀'s_level_with_the_atoms_held_eV": 0.22, "r²SCAN's_relaxation_energy_eV": 0.67, "change_in_a_larger_supercell_eV": -0.03}]}, "(+1/−1)": {"r²SCAN's_level_as_percent_of_HSE06's_gap": 76, "G₀W₀'s_level_above_its_valence_band_eV": 4.62, "as_percent_of_its_gap": 75, "steps": [{"from_charge": 1, "to_charge": 0, "G₀W₀'s_level_with_the_atoms_held_eV": 6.01, "r²SCAN's_relaxation_energy_eV": 0.77, "change_in_a_larger_supercell_eV": -0.02}, {"from_charge": -1, "to_charge": 0, "G₀W₀'s_level_with_the_atoms_held_eV": 2.86, "r²SCAN's_relaxation_energy_eV": 1.21, "change_in_a_larger_supercell_eV": -0.04}]}}}}, "HSE06": {"method": {"name": "HSE06 supercell at one k-point, with the atoms relaxed from where r²SCAN left them after a search in PBEsol, and corrected for its size, with r²SCAN's changes of energy in a larger supercell of 160 atoms", "program": "Our DFT code, after the semilocal runs in VASP 6.6.1, with our own scripts for the search, the relaxations and the size correction", "known_error": "As it's run here, against 9 measured levels of interstitials (all in Si or Ge), this method was 0.13 eV off on average, or 12% of the gap (28% at worst), where guessing mid-gap is 26% off. Any that it didn't find in the gap (2) count as at its edge. That missed our pass mark, since it lacked over a fifth of the levels. It gave no value for 1 more. As it's run here, against 33 measured levels of 4d and 5d metals on a site (21 in Si or Ge), this method was 0.12 eV off on average, or 10% of the gap (32% at worst), and mostly too high, where guessing mid-gap is 26% off. Any that it didn't find in the gap (6) count as at its edge. That passed our mark. The tests of the method as it's run here weren't blind: the calculation, and our rules for which values count, were refined after results on those cases had been seen, though nothing was fitted to them."}, "values": {"host_band_gap_eV": 5.65, "stable_charges": [3, 2, 1, -1], "further_charges_may_be_stable": true, "transition_levels": [{"charges": "+3/+2", "above_valence_band_eV": 0.36, "below_conduction_band_eV": 5.29}, {"charges": "+2/+1", "above_valence_band_eV": 0.87, "below_conduction_band_eV": 4.79}, {"charges": "+1/-1", "above_valence_band_eV": 4.35, "below_conduction_band_eV": 1.3}], "capture_of_a_carrier": {"charge_before": 2, "captures": "electron", "zero_phonon_line_eV": 4.79, "relaxation_energy_eV": 1.19, "mean_phonon_energy_meV": 60, "huang_rhys_factor": 19.7, "classical_barrier_to_nonradiative_capture_eV": 2.71, "emission_peak_if_radiative_eV": 3.6, "emission_width_at_300_K_eV": 0.7}}}, "DD-RSH-CAM": {"method": {"name": "DD-RSH-CAM supercell at one k-point, with the atoms relaxed from where r²SCAN left them after a search in PBEsol, and corrected for its size, with r²SCAN's changes of energy in a larger supercell of 160 atoms", "program": "Our DFT code, after the semilocal runs in VASP 6.6.1, with our own scripts for the search, the relaxations and the size correction", "known_error": "As it's run here, against 9 measured levels of interstitials (all in Si or Ge), this method was 0.23 eV off on average, or 20% of the gap (54% at worst), and mostly too high, where guessing mid-gap is 26% off. Any that it didn't find in the gap (2) count as at its edge. That missed our pass mark, since it lacked over a fifth of the levels. It gave no value for 1 more. As it's run here, against 31 measured levels of 4d and 5d metals on a site (21 in Si or Ge), this method was 0.17 eV off on average, or 13% of the gap (32% at worst), and mostly too high, where guessing mid-gap is 25% off. Any that it didn't find in the gap (6) count as at its edge. That passed our mark. It gave no value for 2 more. The tests of the method as it's run here weren't blind: the calculation, and our rules for which values count, were refined after results on those cases had been seen, though nothing was fitted to them."}, "values": {"host_band_gap_eV": 7.08, "stable_charges": [3, 2, 1, -1], "further_charges_may_be_stable": true, "transition_levels": [{"charges": "+3/+2", "above_valence_band_eV": 1.27, "below_conduction_band_eV": 5.81}, {"charges": "+2/+1", "above_valence_band_eV": 1.69, "below_conduction_band_eV": 5.39}, {"charges": "+1/-1", "above_valence_band_eV": 5.44, "below_conduction_band_eV": 1.65}], "capture_of_a_carrier": {"charge_before": 2, "captures": "electron", "zero_phonon_line_eV": 5.39, "relaxation_energy_eV": 1.33, "mean_phonon_energy_meV": 62, "huang_rhys_factor": 21.4, "classical_barrier_to_nonradiative_capture_eV": 3.12, "emission_peak_if_radiative_eV": 4.07, "emission_width_at_300_K_eV": 0.74}}}}, "agreement": "The functionals r²SCAN, HSE06 and DD-RSH-CAM agree that this defect can turn positive (a donor level) or negative (an acceptor level), and that it is stable at a charge of +3, +2, +1 and −1. A level counts here however deep it is, and needn't dope the crystal. Further charges may be stable in each. Of the levels that can be compared, (+3/+2) differs most: r²SCAN, HSE06 and DD-RSH-CAM put it 11%, 6% and 18% of the way up their gaps, and differ by 12% of the gap. These results aren't independent: the hybrids start from r²SCAN's structures and spins, or from each other's, and try no other charge, and r²SCAN takes HSE06's band edges.", "formation_energy_from_the_elements_in_mid_gap": {"about": "The guest comes from its element at 0 K, and any atom that it replaces returns to its own, so no compound limits their chemical potentials. The Fermi level is in the middle of HSE06's gap, and each method has its own lowest charge there. The elements have r²SCAN's structures and magnetic orders in each method, but for weak moments and moves worth under 0.05 eV, and any change that r²SCAN found in a larger supercell is added in each. Unless it's noted otherwise, the r²SCAN and rev-vdW-DF2 values are VASP's, shifted by our DFT code's difference from it on single points in r²SCAN. The HSE06 value comes from the same code and supercells as its levels, with no dispersion forces. The rev-vdW-DF2 value comes from single points in VASP on r²SCAN's structures and spins, at each charge within 0.5 eV of the lowest in r²SCAN. HSE06's and rev-vdW-DF2's formation energies haven't been checked against measurements.", "r²SCAN": {"program": "VASP, shifted towards our DFT code", "charge": 1, "energy_eV": 3.46}, "HSE06": {"program": "our DFT code", "charge": 1, "energy_eV": 3.55, "by_charge_with_fermi_level_at_valence_band_top_eV": {"+3": -0.51, "+2": -0.14, "+1": 0.72, "−1": 9.43}}, "rev-vdW-DF2": {"program": "VASP, shifted towards our DFT code", "charge": 1, "energy_eV": 3.46}, "agreement": {"on_the_sign": "they agree", "spread_eV": 0.09, "spread_as_percent_of_the_mean_size": 3}}, "explaining_quantities": {"about": "These are for the first supercell, and the charges that came out stable, except those whose energy is only an estimate. Each functional relaxes from the last one's structure, and stops once it's predicted to gain under 8 meV more (16 in r²SCAN, after its first step), so distances may be a few hundredths of an Å off its own minimum, or still the last one's. One k-point can split bonds that should be equal, by as much as 6% for a soft centre in a narrow gap, and so a splitting of that size doesn't show a real distortion. A guest's move off its site may be false too. Orbitals are Kohn–Sham ones at the supercell's one k-point, which misses the band edges, and count from that functional's own valence-band top with no correction for the cell's charge, so they aren't transition levels. The nearest atoms needn't all be bonded.", "host_band_edges_on_r²SCAN's_structure_with_the_mean_potentials_aligned": {"r²SCAN": {"valence_band_top_eV": 0.0, "conduction_band_bottom_eV": 4.67}, "HSE06": {"valence_band_top_eV": -0.74, "conduction_band_bottom_eV": 4.92}}, "host_static_permittivity_in_r²SCAN_principal_values": [12.8, 12.8, 12.8], "r²SCAN": {"moments_and_shares": "within VASP's atomic spheres", "by_charge": {"+3": {"nearest_atoms_Å": {"O": [2.23, 2.23, 2.23, 2.23, 2.23, 2.23]}, "largest_move_of_a_host_atom_Å": 0.21, "the_cell's_moment_μB": 2, "moment_on_the_guest_μB": 0.5, "highest_filled_orbital": {"eV": -0.14, "percent_on_the_guest": 3}, "lowest_empty_orbital": {"eV": 0.74, "percent_on_the_guest": 32}}, "+2": {"no_atom_moved_in_this_functional": true, "nearest_atoms_Å": {"O": [2.23, 2.23, 2.24, 2.24, 2.42, 2.42]}, "largest_move_of_a_host_atom_Å": 0.18, "the_cell's_moment_μB": 1, "moment_on_the_guest_μB": 0.3, "highest_filled_orbital": {"eV": 0.32, "percent_on_the_guest": 27}, "lowest_empty_orbital": {"eV": 0.88, "percent_on_the_guest": 36}}, "+1": {"nearest_atoms_Å": {"O": [2.37, 2.38, 2.38, 2.38, 2.38, 2.39], "Y": [2.81, 2.81, 2.81, 2.81, 2.82, 2.82]}, "largest_move_of_a_host_atom_Å": 0.14, "the_cell's_moment_μB": 0, "highest_filled_orbital": {"eV": 0.58, "percent_on_the_guest": 35}, "lowest_empty_orbital": {"eV": 4.66, "percent_on_the_guest": 23}}, "-1": {"nearest_atoms_Å": {"O": [2.25, 2.28], "Y": [2.6, 2.61]}, "largest_move_of_a_host_atom_Å": 2.32, "the_cell's_moment_μB": 0, "highest_filled_orbital": {"eV": 2.33, "percent_on_the_guest": 32}, "lowest_empty_orbital": {"eV": 4.79, "percent_on_the_guest": 9}}, "-2": {"is_settled": false, "nearest_atoms_Å": {"O": [2.29, 2.31], "Y": [2.62, 2.62]}, "largest_move_of_a_host_atom_Å": 2.32, "the_cell's_moment_μB": 1, "moment_on_the_guest_μB": 0.01, "highest_filled_orbital": {"eV": 3.53, "percent_on_the_guest": 4}, "lowest_empty_orbital": {"eV": 4.82, "percent_on_the_guest": 6}}}}, "HSE06": {"moments_and_shares": "Hirshfeld's and Voronoi's, in our DFT code", "by_charge": {"+3": {"nearest_atoms_Å": {"O": [2.21, 2.21, 2.21, 2.21, 2.21, 2.21]}, "largest_move_of_a_host_atom_Å": 0.21, "the_cell's_moment_μB": 2, "moment_on_the_guest_μB": 0.55, "highest_filled_orbital": {"eV": -0.13, "percent_on_the_guest": 0}, "lowest_empty_orbital": {"eV": 1.86, "percent_on_the_guest": 30}}, "+2": {"nearest_atoms_Å": {"O": [2.22, 2.22, 2.22, 2.22, 2.42, 2.42]}, "largest_move_of_a_host_atom_Å": 0.19, "the_cell's_moment_μB": 1, "moment_on_the_guest_μB": 0.34, "highest_filled_orbital": {"eV": 0.44, "percent_on_the_guest": 21}, "lowest_empty_orbital": {"eV": 2.1, "percent_on_the_guest": 36}}, "+1": {"nearest_atoms_Å": {"O": [2.37, 2.37, 2.37, 2.38, 2.38, 2.38], "Y": [2.81, 2.81, 2.81, 2.82, 2.82, 2.82]}, "largest_move_of_a_host_atom_Å": 0.14, "the_cell's_moment_μB": 0, "highest_filled_orbital": {"eV": 0.57, "percent_on_the_guest": 28}, "lowest_empty_orbital": {"eV": 5.73, "percent_on_the_guest": 14}}, "-1": {"nearest_atoms_Å": {"O": [2.24, 2.27], "Y": [2.61, 2.62]}, "largest_move_of_a_host_atom_Å": 2.33, "the_cell's_moment_μB": 0, "highest_filled_orbital": {"eV": 2.83, "percent_on_the_guest": 38}, "lowest_empty_orbital": {"eV": 5.78, "percent_on_the_guest": 13}}, "-2": {"is_settled": false, "nearest_atoms_Å": {"O": [2.28, 2.3], "Y": [2.62, 2.63]}, "largest_move_of_a_host_atom_Å": 2.33, "the_cell's_moment_μB": 1, "moment_on_the_guest_μB": 0.01, "highest_filled_orbital": {"eV": 4.12, "percent_on_the_guest": 3}, "lowest_empty_orbital": {"eV": 5.87, "percent_on_the_guest": 11}}}}, "DD-RSH-CAM": {"moments_and_shares": "Hirshfeld's and Voronoi's, in our DFT code", "by_charge": {"+3": {"nearest_atoms_Å": {"O": [2.2, 2.2, 2.2, 2.2, 2.2, 2.2]}, "largest_move_of_a_host_atom_Å": 0.2, "the_cell's_moment_μB": 2, "moment_on_the_guest_μB": 0.54, "highest_filled_orbital": {"eV": 0.2, "percent_on_the_guest": 3}, "lowest_empty_orbital": {"eV": 3.62, "percent_on_the_guest": 30}}, "+2": {"nearest_atoms_Å": {"O": [2.2, 2.2, 2.2, 2.2, 2.42, 2.42]}, "largest_move_of_a_host_atom_Å": 0.18, "the_cell's_moment_μB": 1, "moment_on_the_guest_μB": 0.37, "highest_filled_orbital": {"eV": 0.44, "percent_on_the_guest": 17}, "lowest_empty_orbital": {"eV": 3.9, "percent_on_the_guest": 39}}, "+1": {"nearest_atoms_Å": {"O": [2.37, 2.37, 2.37, 2.37, 2.37, 2.37], "Y": [2.81, 2.81, 2.81, 2.82, 2.82, 2.82]}, "largest_move_of_a_host_atom_Å": 0.14, "the_cell's_moment_μB": 0, "highest_filled_orbital": {"eV": 0.54, "percent_on_the_guest": 23}, "lowest_empty_orbital": {"eV": 7.26, "percent_on_the_guest": 10}}, "-1": {"nearest_atoms_Å": {"O": [2.24, 2.27], "Y": [2.63, 2.64]}, "largest_move_of_a_host_atom_Å": 2.35, "the_cell's_moment_μB": 0, "highest_filled_orbital": {"eV": 3.47, "percent_on_the_guest": 39}, "lowest_empty_orbital": {"eV": 7.32, "percent_on_the_guest": 13}}, "-2": {"is_settled": false, "nearest_atoms_Å": {"O": [2.27, 2.29], "Y": [2.65, 2.66]}, "largest_move_of_a_host_atom_Å": 2.35, "the_cell's_moment_μB": 1, "moment_on_the_guest_μB": 0.01, "highest_filled_orbital": {"eV": 4.66, "percent_on_the_guest": 4}, "lowest_empty_orbital": {"eV": 7.41, "percent_on_the_guest": 7}}}}}, "structure": {"host": {"relaxed_in": "r²SCAN", "relaxed_by": "our DFT code", "cell": {"a": 10.609}, "sites": [["Y", "8a", 0, 0, 0], ["Y", "24d", 0.2826, 0, 0.25], ["O", "48e", 0.0983, 0.1408, 0.6299]], "starting_structure": "a measured one from the Crystallography Open Database"}, "defect_in_r²SCAN": {"supercell_vectors_Å": [[0.0, 0.0, -10.609], [0.0, 10.609, 0.0], [10.609, 0.0, 0.0]], "the_16_nearest_atoms_from_the_guest_by_charge_Å": {"+3": [["O", -1.49, -1.07, -1.26], ["O", 1.49, 1.07, 1.26], ["O", -1.26, 1.49, 1.08], ["O", 1.26, -1.49, -1.08], ["O", 1.08, 1.26, -1.49], ["O", -1.08, -1.26, 1.49], ["Y", 0.02, -0.33, -2.86], ["Y", -0.02, 0.33, 2.86], ["Y", -0.33, -2.86, -0.02], ["Y", 0.33, 2.86, 0.02], ["Y", 2.86, 0.02, -0.33], ["Y", -2.86, -0.02, 0.33], ["O", 1.29, -3.72, 1.15], ["O", -1.29, 3.72, -1.15], ["O", -1.15, 1.29, -3.72], ["O", 1.15, -1.29, 3.72]], "+2": [["O", -1.24, 1.51, 1.08], ["O", 1.24, -1.51, -1.08], ["O", 1.09, 1.26, -1.5], ["O", -1.08, -1.26, 1.51], ["O", -1.64, -1.19, -1.33], ["O", 1.64, 1.19, 1.33], ["Y", -0.04, -0.37, -2.81], ["Y", -2.82, -0.04, 0.3], ["Y", 0.04, 0.36, 2.81], ["Y", 2.82, 0.04, -0.3], ["Y", 0.37, 2.83, 0.04], ["Y", -0.37, -2.83, -0.03], ["O", -1.27, 3.71, -1.14], ["O", 1.27, -3.71, 1.15], ["O", -1.16, 1.27, -3.72], ["O", 1.16, -1.28, 3.72]], "+1": [["O", 1.29, -1.61, -1.18], ["O", 1.61, 1.18, 1.28], ["O", -1.18, -1.29, 1.62], ["O", -1.63, -1.17, -1.29], ["O", -1.3, 1.63, 1.16], ["O", 1.16, 1.3, -1.63], ["Y", -0.38, -2.78, -0.02], ["Y", -0.02, 0.37, 2.78], ["Y", 2.78, 0.02, -0.37], ["Y", 0.36, 2.79, 0.01], ["Y", 0.01, -0.36, -2.79], ["Y", -2.79, -0.01, 0.36], ["O", 3.7, -1.15, 1.26], ["O", 1.26, -3.7, 1.15], ["O", 1.15, -1.26, 3.7], ["O", -3.71, 1.16, -1.27]], "-1": [["O", -0.1, -1.92, -1.17], ["O", 1.9, 0.56, -1.12], ["Y", -2.35, -0.95, 0.59], ["Y", 0.95, 2.39, 0.48], ["Y", 0.76, -0.66, 2.72], ["Y", 0.81, -0.62, -2.76], ["O", -0.73, -2.19, 1.9], ["O", 2.07, 1.04, 1.91], ["O", 2.21, -1.91, 1.43], ["O", -3.13, 0.61, -0.79], ["Y", 0.7, -3.29, 0.39], ["O", -0.55, 3.17, -1.09], ["Y", 3.38, -0.27, 0.36], ["O", -3.04, 0.58, 1.9], ["O", -0.61, 1.01, -3.48], ["Y", -2.19, 2.01, -2.2]], "-2, not settled": [["O", 1.93, 0.42, -1.15], ["O", -0.17, -1.97, -1.18], ["Y", -2.31, -1.09, 0.54], ["Y", 1.05, 2.34, 0.53], ["Y", 0.78, -0.77, 2.69], ["O", 2.1, 0.85, 1.89], ["Y", 0.82, -0.76, -2.77], ["O", -0.72, -2.31, 1.87], ["O", -3.09, 0.46, -0.84], ["O", 2.23, -2.01, 1.4], ["O", -0.53, 3.07, -1.13], ["Y", 3.41, -0.4, 0.34], ["Y", 0.7, -3.36, 0.35], ["O", -3.02, 0.44, 1.85], ["Y", -2.16, 1.89, -2.23], ["O", -0.6, 0.87, -3.49]]}}}, "notes": {"on all the methods": ["Charges from +3 to −3 were calculated, in a supercell of 80 atoms whose images lie 10.6 Å apart. There, at one mean-value k-point, away from Γ, VASP relaxed 117 defect structures with PBEsol, and then, with r²SCAN, the best at each charge that the defect held. A relaxation stops, often at its first step in the second functional, once it is predicted to gain under 4 meV more in the first or 8 meV in the second (16 after its first step), and that gain is counted. One that runs out of steps may have up to 50 meV left. The size correction (after Kumagai and Oba) uses a static permittivity of 12.8. Of the structures in PBEsol, 84 began from random places, at charges of +3, +2, +1, 0, −1, −2 and −3, and two of these came to no usable end. Where PBEsol left other forms near the best there, the lowest few were relaxed in r²SCAN too. Last, six in PBEsol began from the best structure of a nearby charge. That stage, with its finds carried to nearby charges, lowered the first supercell's own state by 0.78 eV at −1, 1.01 eV at −2 and 1.06 eV at −3.", "Only its likeliest places and some random ones were calculated, so a lower one may have been missed.", "A guest that takes a host atom's site, and leaves that atom between the others, can count as this defect too, but the search often misses such forms. The values aren't compared with those of the two as separate defects, which may cost less.", "At a charge of −1 and −2 it has pushed one O so far that it may have taken that atom's site, and left that atom as the interstitial. The two may then cost less apart.", "Only the nearest neighbours are listed, so longer bonds may be left out.", "Every value leaves out spin–orbit coupling, which in r²SCAN hardly changes the host's gap.", "The host was relaxed with its symmetry kept. On a coarser k-mesh that both codes took, VASP's gap with the supercell's PAW files differs from our DFT code's in HSE06 by −0.007 eV (−0.1%), and in DD-RSH-CAM by −0.018 eV (−0.3%).", "DD-RSH-CAM's share of exact exchange comes from the electronic permittivity in r²SCAN, and wasn't made self-consistent. Fitted to the screening in the random-phase approximation on r²SCAN's bands, its inverse range is 1.37 Å⁻¹.", "The search can still miss a lower structure. In 91 settled defects of a random sample, twelve further random starting structures at each charge that they held lowered the least energy at some Fermi level by over 0.1 eV in 11, in r²SCAN's first supercell. The median of those falls was 0.4 eV (17% of the gap), and the largest 1.9 eV. Counting unstable charges too, 27 of 424 states fell by over 0.1 eV. This record's values include no such further random structures.", "To scale any error here, 0.1 eV is 1.8% of this crystal's gap in HSE06. The tests and other runs of ours that the methods' notes cite mostly used earlier builds of the programs."], "on r²SCAN": ["Aligned by the mean electrostatic potential, HSE06's valence-band top lies 0.74 eV below r²SCAN's, and its conduction-band bottom 0.24 eV above r²SCAN's, whose gap is 4.67 eV with the supercell's settings. Unless it is said below, a deep level stays put while those edges move, so its depth changes by that edge's shift.", "With r²SCAN, VASP also relaxed the states that are stable or nearly so in a larger supercell, of 160 atoms whose images lie 15.0 Å apart, and corrected them likewise. That changed their energies by +0.08 eV at +3, +0.03 eV at +2, 0.00 eV at +1, −0.02 eV at 0, −0.04 eV at 0 with the electron trapped, −0.07 eV at −1 and −0.07 eV at −2. The results include those changes, while the structures and the relaxation that follows a capture are the first cell's. Any other charge takes the change of the nearest one that was repeated without a trapped carrier. Counting from the valence-band top, the first cell alone gave (+3/+2) at 0.67 eV; (+2/+1) at 1.07 eV; (+1/−1) at 4.35 eV; (−1/−2) at 5.20 eV. Not all of that is settled.", "The level (+1/−1) takes more than one electron at once, but there the charge 0 lies 0.07 eV higher with its electron self-trapped (and its self-interaction taken out), so near that a negative U isn't shown.", "At a charge of +1, it has 6 O at 2.38 Å and 6 Y at 2.81 Å. At a charge of +2, with one unpaired electron and 84% of the atoms' spin on one Ag and four O, it has 6 O at 2.23 to 2.42 Å. At a charge of +3, with two unpaired electrons and 85% of the atoms' spin on one Ag and six O, it has 6 O at 2.23 Å. At a charge of −1, it has 2 O at 2.25 to 2.28 Å and 2 Y at 2.61 Å, and one O atom has moved 2.3 Å away from it. At a charge of −2, with one unpaired electron and 62% of the atoms' spin on three Y, it has 2 O at 2.30 Å and 2 Y at 2.62 Å, and one O atom has moved 2.3 Å away from it.", "At a charge of −3 it or the atoms near it can rearrange, but the best such structure that was found misses being stable by 0.33 eV where it comes nearest: it has 3 O at 2.40 to 2.72 Å and 2 Y at 2.58 to 2.61 Å, and one O atom has moved 2.3 Å away from it.", "The following capture's numbers are only for information, and aren't settled, since one of its two states is never stable. At a charge of 0 the defect can capture a hole from the valence-band top, which frees 4.39 eV. The atoms then move, by 2.2 amu^½ Å in mass-weighted distance, and give 1.10 eV to phonons, so the emission peaks at 3.29 eV. Of that relaxation, 0.33 eV is the correction for the cell's size, mostly for the ions' polarisation beyond it. The motion and its forces are only those within the cell. By the forces that set off that motion, the phonons' mean energy is 59 meV, and so the Huang–Rhys factor is 19. That makes the band 0.60 eV wide at half its height in the cold, and 0.67 eV at 300 K. The two states' parabolas cross 2.5 eV up, which is the classical barrier to capture without light. Any error in HSE06's gap passes into these energies. This capture is at the level (+1/0), 4.39 eV above the valence-band top and 1.26 eV below the conduction-band bottom. That isn't among the levels above, since the state at a charge of 0 misses being stable by 0.07 eV where it comes nearest. In that state the electron traps itself. 31% of its orbital is on one Ag, with 22% in all on three Y and 20% in all on three O nearby. The Ag's 6 bonds to O, of 2.38 Å, lengthen by between 0.08 and 0.13 Å.", "Where Ag has a partly filled d or f shell, its levels are less sure, since r²SCAN misplaces such a shell.", "A charge more negative than −1 would be unusual for this defect, and isn't counted. Its last electrons may be trapped on the host's atoms beside it. Whether a charge more negative than −1 is stable isn't known, since that turns on an energy that this method can't give.", "These numbers aren't settled, and are only for information. With the Fermi level at the valence-band top, the formation energy came out at 14.47 eV at a charge of −2 and 20.45 eV at −3. Counted from the valence-band top, the runs put the level (−1/−2) at 5.19 eV.", "With the Fermi level at the valence-band top, the formation energy is 5.03 eV at a charge of 0. By these runs that charge is never stable.", "With the Fermi level less than 0.34 eV above the valence-band top its energy is below zero, so it would form until it had pushed the Fermi level back.", "The size correction reaches 1.7 eV in the first supercell, so the energy at a charge of +3 is less sure. The level (+3/+2) lies inside r²SCAN's own valence band, and would leave the gap if it moved with that edge to HSE06's. By this method, the last hole at a charge of +3 is bound hardly more deeply, if at all, than one that traps itself in the perfect crystal, which gains 0.51 eV with its self-interaction avoided. So it may belong or pass to the host, and that charge may not be stable. HSE06 often makes so wide a gap too narrow, by a few tenths of an eV or, in the widest, by over 2 eV, so levels may lie further from one edge or both than is given, and one just inside the true gap may be missed. The edges' error also passes into the formation energies of charged states, and of those with a shallow or localised carrier.", "The chemical potentials rest on energies at 0 K in r²SCAN, by our DFT code, of the elements, the host and any competing phases, each relaxed within its symmetry and searched for lower magnetic states in small cells. Those phases were picked from lists of known and predicted crystals by earlier calculations and learned potentials' estimates, so one may have been missed. Unmeasured cells that seem to be only the host with a little of the guest weren't counted.", "No charge more positive than +3 was calculated, though it may reach one, so a level may be missing, and the formation energy too high."], "on HSE06": ["Our DFT code then relaxed the perfect cell and eight of the defect's structures in HSE06, on the same lattice. The perfect cell's atoms hardly moved. The valence-band top and the gap of 5.65 eV are HSE06's by our DFT code for the crystal's own cell, whose atoms were relaxed likewise, but on a k-mesh and with its symmetry kept. That hardly changed the gap.", "The study in r²SCAN has these doubts. A charge more negative than −1 would be unusual for this defect, and isn't counted. Its last electrons may be trapped on the host's atoms beside it. Whether a charge more negative than −1 is stable isn't known, since that turns on an energy that this method can't give. The hybrid started only from its structures, so a level beside a charge of −2 isn't settled here either.", "At each structure's end our DFT code searched for a lower electronic state, with the net spin free. The atoms were held in that search, so it can miss a state that is lower only once they have moved. For the states that count it found none more than 0.03 eV lower.", "With r²SCAN, VASP also relaxed the states that are stable or nearly so in a larger supercell, of 160 atoms whose images lie 15.0 Å apart, and corrected them likewise. That changed their energies by +0.08 eV at +3, +0.03 eV at +2, 0.00 eV at +1, −0.04 eV at 0, −0.07 eV at −1 and −0.07 eV at −2. HSE06 wasn't run in that cell, and its energies at those charges are given the same changes. Any other charge takes the change of the nearest one that was repeated without a trapped carrier. Where its own electron is spread and not trapped, that state takes the change of the one without it.", "As the Fermi level rises through the gap, the defect's charge seems to go from +3 to +2, then +1, then −1, then −2. (+3/+2) lies 0.36 eV above the valence-band top and 5.29 eV below the conduction-band bottom. (+2/+1) lies 0.87 eV above the valence-band top and 4.79 eV below the conduction-band bottom. (+1/−1) lies 4.35 eV above the valence-band top and 1.30 eV below the conduction-band bottom. It takes more than one electron at once (negative U), and there the charge 0 lies 0.52 eV higher. (−1/−2) isn't settled, and came out 5.25 eV above the valence-band top and 0.41 eV below the conduction-band bottom.", "Counting from the valence-band top, the study from r²SCAN's energies, in the same gap, has (+3/+2) at 0.62 eV; (+2/+1) at 1.03 eV; (+1/−1) at 4.32 eV; (−1/−2) at 5.19 eV. Not all of that study's levels are settled.", "At a charge of +1, it has 6 O at 2.38 Å and 6 Y at 2.81 Å. At a charge of +2, with one unpaired electron and 90% of the atoms' spin on one Ag and four O, it has 6 O at 2.22 to 2.42 Å. At a charge of +3, with two unpaired electrons and 91% of the atoms' spin on one Ag and six O, it has 6 O at 2.21 Å. At a charge of −1, it has 2 O at 2.24 to 2.27 Å and 2 Y at 2.62 Å, and one O atom has moved 2.3 Å away from it. At a charge of −2, with one unpaired electron and 72% of the atoms' spin on four Y, it has 2 O at 2.29 Å and 2 Y at 2.63 Å, and one O atom has moved 2.3 Å away from it.", "At a charge of −3 it can rearrange, but the best such structure that was found misses being stable by 0.38 eV where it comes nearest: it has 3 O at 2.40 to 2.73 Å and 2 Y at 2.59 Å, and one O atom has moved 2.3 Å away from it.", "The defect's own relaxation in HSE06 gained 0.03 eV at +3, 0.01 eV at +2, 0.01 eV at +1, 0.03 eV at 0, 0.01 eV at −1, 0.02 eV at −2 and 0.02 eV at −3.", "At a charge of +2 the defect can capture an electron from the conduction-band bottom, which frees 4.79 eV. The atoms then move, by 2.3 amu^½ Å in mass-weighted distance, and give 1.19 eV to phonons, so the emission peaks at 3.60 eV. Of that relaxation, 0.32 eV is the correction for the cell's size, mostly for the ions' polarisation beyond it. The motion and its forces are only those within the cell. By the forces that set off that motion, the phonons' mean energy is 60 meV, and so the Huang–Rhys factor is 20. That makes the band 0.63 eV wide at half its height in the cold, and 0.70 eV at 300 K. The two states' parabolas cross 2.7 eV up, which is the classical barrier to capture without light. Any error in HSE06's gap passes into these energies. Stiff modes rule the phonons' mean energy, so the Huang–Rhys factor is a lower bound. This isn't the light of a transition within Ag's own d or f shells, which wasn't calculated. This hybrid's light, as it's calculated here, wasn't checked against measurement.", "Where Ag has a partly filled d or f shell, its levels are less sure, since its starting structures and spins come from semilocal functionals, and a hybrid too can misplace such a shell.", "In the study in r²SCAN, the last hole at a charge of +3 is bound hardly more deeply, if at all, than one that traps itself in the perfect crystal, which gains 0.51 eV with its self-interaction avoided. So it may belong or pass to the host, and that charge may not be stable. HSE06 often makes so wide a gap too narrow, by a few tenths of an eV or, in the widest, by over 2 eV, so levels may lie further from one edge or both than is given, and one just inside the true gap may be missed."], "on DD-RSH-CAM": ["Our DFT code then relaxed the perfect cell and eight of the defect's structures in DD-RSH-CAM, on the same lattice. The perfect cell's atoms moved by up to 0.01 Å, which gained 0.03 eV, and the defect's structures were given the same moves beforehand. The valence-band top and the gap of 7.08 eV are DD-RSH-CAM's by our DFT code for the crystal's own cell, whose atoms were relaxed likewise, but on a k-mesh and with its symmetry kept. That hardly changed the gap. DD-RSH-CAM's share of exact exchange falls from 100% at short range to 27% at long range, which is the inverse of the crystal's electronic permittivity, and is half way between at 0.3 Å.", "The study in r²SCAN has these doubts. A charge more negative than −1 would be unusual for this defect, and isn't counted. Its last electrons may be trapped on the host's atoms beside it. Whether a charge more negative than −1 is stable isn't known, since that turns on an energy that this method can't give. The hybrid started only from its structures, so a level beside a charge of −2 isn't settled here either.", "At each structure's end our DFT code searched for a lower electronic state, with the net spin free. The atoms were held in that search, so it can miss a state that is lower only once they have moved. For the states that count it found none more than 0.03 eV lower.", "With r²SCAN, VASP also relaxed the states that are stable or nearly so in a larger supercell, of 160 atoms whose images lie 15.0 Å apart, and corrected them likewise. That changed their energies by +0.08 eV at +3, +0.03 eV at +2, 0.00 eV at +1, −0.04 eV at 0, −0.07 eV at −1 and −0.07 eV at −2. DD-RSH-CAM wasn't run in that cell, and its energies at those charges are given the same changes. Any other charge takes the change of the nearest one that was repeated without a trapped carrier. Where its own electron is spread and not trapped, that state takes the change of the one without it.", "As the Fermi level rises through the gap, the defect's charge seems to go from +3 to +2, then +1, then −1, then −2. (+3/+2) lies 1.27 eV above the valence-band top and 5.81 eV below the conduction-band bottom. (+2/+1) lies 1.69 eV above the valence-band top and 5.39 eV below the conduction-band bottom. (+1/−1) lies 5.44 eV above the valence-band top and 1.65 eV below the conduction-band bottom. It takes more than one electron at once (negative U), and there the charge 0 lies 0.55 eV higher. (−1/−2) isn't settled, and came out 6.31 eV above the valence-band top and 0.77 eV below the conduction-band bottom.", "Counting from the valence-band top, the study from r²SCAN's energies, in HSE06's gap of 5.7 eV, has (+3/+2) at 0.62 eV; (+2/+1) at 1.03 eV; (+1/−1) at 4.32 eV; (−1/−2) at 5.19 eV. That puts (+3/+2) 5.04 eV, (+2/+1) 4.62 eV, (+1/−1) 1.33 eV and (−1/−2) 0.46 eV below HSE06's conduction-band bottom. Not all of that study's levels are settled.", "At a charge of +1, it has 6 O at 2.37 Å and 6 Y at 2.81 Å. At a charge of +2, with one unpaired electron and 89% of the atoms' spin on one Ag and four O, it has 6 O at 2.20 to 2.42 Å. At a charge of +3, with two unpaired electrons and 91% of the atoms' spin on one Ag and six O, it has 6 O at 2.20 Å. At a charge of −1, it has 2 O at 2.24 to 2.27 Å and 2 Y at 2.63 Å, and one O atom has moved 2.3 Å away from it. At a charge of −2, with one unpaired electron and 72% of the atoms' spin on four Y, it has 2 O at 2.28 Å and 2 Y at 2.65 Å, and one O atom has moved 2.4 Å away from it.", "At a charge of −3 it can rearrange, but the best such structure that was found misses being stable by 0.12 eV where it comes nearest: it has 3 O at 2.38 to 2.75 Å and 2 Y at 2.60 Å, and one O atom has moved 2.3 Å off its site.", "The defect's own relaxation in DD-RSH-CAM gained 0.07 eV at +3, 0.05 eV at +2, 0.02 eV at +1, 0.06 eV at 0, 0.05 eV at −1, 0.06 eV at −2 and 0.06 eV at −3.", "At a charge of +2 the defect can capture an electron from the conduction-band bottom, which frees 5.39 eV. The atoms then move, by 2.3 amu^½ Å in mass-weighted distance, and give 1.33 eV to phonons, so the emission peaks at 4.07 eV. Of that relaxation, 0.34 eV is the correction for the cell's size, mostly for the ions' polarisation beyond it. The motion and its forces are only those within the cell. By the forces that set off that motion, the phonons' mean energy is 62 meV, and so the Huang–Rhys factor is 21. That makes the band 0.68 eV wide at half its height in the cold, and 0.74 eV at 300 K. The two states' parabolas cross 3.1 eV up, which is the classical barrier to capture without light. Any error in DD-RSH-CAM's gap passes into these energies. Stiff modes rule the phonons' mean energy, so the Huang–Rhys factor is a lower bound. This isn't the light of a transition within Ag's own d or f shells, which wasn't calculated. This hybrid's light, as it's calculated here, wasn't checked against measurement.", "Where Ag has a partly filled d or f shell, its levels are less sure, since its starting structures and spins come from semilocal functionals, and a hybrid too can misplace such a shell.", "In the study in r²SCAN, the last hole at a charge of +3 is bound hardly more deeply, if at all, than one that traps itself in the perfect crystal, which gains 0.51 eV with its self-interaction avoided. So it may belong or pass to the host, and that charge may not be stable. In our tests on oxides of Zn, Cd or main-group metals, DD-RSH-CAM's gap was usually wider than the measured one, in nine of them by 0.7 eV on average. So this gap may be too wide, and levels may lie nearer one edge or both than is given.", "No charge more positive than +3 was calculated, though it may reach one, so a level may be missing, and the formation energy too high."]}, "run_times": ["HSE06 single point, with a search for lower states, in our DFT code, 2 runs (80 to 81 atoms): 286 to 388 s each on 8 vCPUs (AMD EPYC, Intel Xeon).", "HSE06 relaxation, with a search for lower states, in our DFT code, 9 runs (80 to 81 atoms): 232 to 3,244 s each on 8 vCPUs (AMD EPYC, Intel Xeon).", "HSE06 band edges of the host in our DFT code (40 atoms): 54 s on 16 vCPUs (AMD EPYC).", "HSE06 relaxation of the host's own cell in our DFT code (40 atoms): 318 s on 8 vCPUs (Intel Xeon).", "HSE06 band edges of the host in our DFT code (40 atoms): 151 s on 8 vCPUs (Intel Xeon).", "DD-RSH-CAM single point, with a search for lower states, in our DFT code, 2 runs (80 to 81 atoms): 417 to 528 s each on 8 vCPUs (AMD EPYC, Intel Xeon).", "DD-RSH-CAM relaxation, with a search for lower states, in our DFT code, 9 runs (80 to 81 atoms): 414 to 8,342 s each on 8 vCPUs (AMD EPYC, Intel Xeon).", "DD-RSH-CAM band edges of the host in our DFT code (40 atoms): 93 s on 16 vCPUs (AMD EPYC).", "DD-RSH-CAM relaxation of the host's own cell in our DFT code (40 atoms): 278 s on 8 vCPUs (AMD EPYC).", "DD-RSH-CAM band edges of the host in our DFT code (40 atoms): 675 s on 8 vCPUs (Intel Xeon).", "HSE06 single point of a reference in our DFT code (1 atoms): 16 s on 8 vCPUs (AMD EPYC).", "r²SCAN single point, with a search for lower states, in our DFT code, 6 runs (80 to 81 atoms): 51 to 364 s each on 8 vCPUs (AMD EPYC, Intel Xeon).", "r²SCAN single point of a reference in our DFT code (1 atoms): 4 s on 8 vCPUs (AMD EPYC).", "G₀W₀ of the host in our DFT code (40 atoms): 73 s on 16 vCPUs (Intel Xeon).", "G₀W₀ of a doped supercell in our DFT code, 2 runs (81 atoms): 404 to 417 s each on 16 vCPUs (Intel Xeon)."]}